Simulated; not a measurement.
{"formula": "Y2MgSnC", "space_group": "P4/mmm", "property": "orbital make-up of the electronic states", "method": {"name": "r²SCAN, with Löwdin's projections of the states", "program": "our DFT code", "known_error": "In our tests on 61 crystals, our DFT code and VASP agreed within 0.05 eV on a centre and 1 point on a share nine times in ten, but another choice of orbitals often changes a share by 10 to 60% of itself, and typically moves a centre by 0.1 eV, or by 0.3 for an early metal's d and 0.7 for a metal's p."}, "notes": ["Our DFT code projects the states on free atoms' orbitals, made orthogonal by Löwdin's method, and our own script averages over energy, so counts and shares are approximate.", "A shell's centre is the mean energy of the middle 80% of its filled states, over all its element's atoms, and its marks are the means around their 10% and 90% points. Its count includes its share of the bonds, so a formally empty shell has one too.", "Energies are from the Fermi level, and states are counted down to −17 eV. A shell may have gaps between its marks, so its centre is a mean and needn't be a level. Weight in a distant band can pull a mark far out, and the centre too.", "Densities of states are of both spins, and are converged to about 5%, except beside narrow peaks and in dips. Those at the Fermi level are averaged over about 0.1 eV, so beside a steep edge they take in its tail.", "The rest of the states lies in shells that aren't named, such as most elements' outer s, or in no orbital, as between the atoms. Most metals' empty p shells aren't projected on, so their neighbours' counts and shares take in part of that weight.", "The d shell of Y is wide enough to take in part of the neighbours' states, so its weight in the filled states and at the Fermi level can be too high.", "These states are calculated without spin–orbit coupling, which would split Sn 5p."], "structure": {"cell": {"a": 4.932, "c": 4.408}, "sites": [["Y", "2e", 0, 0.5, 0.5], ["Mg", "1a", 0, 0, 0], ["Sn", "1c", 0.5, 0.5, 0], ["C", "1b", 0, 0, 0.5]], "relaxed_in": "r²SCAN", "starting_structure": "a calculated one from the Open Quantum Materials Database"}, "values": {"filled_shells": {"Y 4d": {"electrons_per_atom": 2.0, "centre_eV": null, "lower_mark_eV": null, "upper_mark_eV": -0.8}, "Sn 5s": {"electrons_per_atom": 1.4, "centre_eV": -7.47, "lower_mark_eV": -7.8, "upper_mark_eV": -5.8}, "Sn 5p": {"electrons_per_atom": 3.4, "centre_eV": -2.03, "lower_mark_eV": -3.7, "upper_mark_eV": -0.9}, "C 2p": {"electrons_per_atom": 3.7, "centre_eV": -2.12, "lower_mark_eV": -3.8, "upper_mark_eV": -0.8}}, "states_at_the_fermi_level_per_eV_per_atom": 0.094, "mean_states_per_eV_per_atom_in_ranges_from_the_fermi_level": {"−1.5 to 0 eV": 0.48, "−0.3 to 0 eV": 0.084, "0 to 0.3 eV": 0.11, "0 to 1.5 eV": 0.31}, "shares_at_the_fermi_level_percent": {"Y 4d": 62, "Sn 5p": 18, "C 2p": 14, "the rest": 7}, "states_at_the_fermi_level_per_eV_per_atom_of_its_element": {"Y 4d": 0.15, "Sn 5s": 0.002, "Sn 5p": 0.083, "C 2p": 0.064}}, "ground_state": {"method": "r²SCAN", "program": "our DFT code", "energy_above_hull_meV_per_atom": 0, "magnetic_order": "none"}, "notes_on_the_results": {"notes": ["Part of Y 4d lies far down, among the s bands, which pull its lower mark down to −7.5 eV, and can pull its centre too, which comes out at −2.54 eV, so neither is given as a value.", "Within 1.5 eV of the Fermi level the density of states, per eV and atom and averaged over about 0.1 eV, is highest (0.87) at the lower end of that range. Within 1.5 eV of the Fermi level it is lowest (0.080) at −0.10 eV."]}, "run_times": {"this_property": ["Our DFT code, r²SCAN single point with density of states (5 atoms, 392 k-points, 2,535-point k-mesh for the density of states): 22 s on 4 vCPUs (AMD EPYC)."]}}